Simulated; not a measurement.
{"formula": "LiPrGe", "space_group": "P-62m", "property": "Bader charges", "method": {"name": "r²SCAN, with Bader's analysis of the density", "program": "our DFT code", "known_error": "In our tests on ten compounds of lanthanides with 4f in the core, our DFT code's charge on the lanthanide was 0.03 to 0.08 e higher than VASP's, and no other element's differed by more."}, "notes": ["Sites are numbered by element in the order of the structure's list, and are given only where an element's atoms differ by 0.05 e or more.", "A Bader charge is not an oxidation state: in a salt it's usually smaller, and in an alloy it also counts how the atoms share the space.", "Our own script averages the atoms' charges, and gives any maximum of the density on a bond between two like atoms of a non-metal or metalloid to those atoms.", "Electrons between the atoms, as in an electride, count as an atom's unless the density has a maximum there.", "The remaining notes are on the crystal's structure and ground state.", "Pr is calculated as trivalent, with its 4f electrons held in the core, so their moment and levels are left out. Its PAW file is pslibrary's, regenerated with an added f projector that was set by agreement with VASP."], "caution": "The crystal's structure or ground state is in some doubt; see the notes after the results.", "values": {"mean_charges_e": {"Li": 0.85, "Pr": 1.39, "Ge": -2.24}, "charges_of_unlike_sites_e": {"Ge1": -2.42, "Ge2": -2.14}, "mean_basin_volumes_Å3": {"Li": 3.9, "Pr": 24.0, "Ge": 41.0}}, "structure": {"cell": {"a": 7.377, "c": 4.382}, "sites": [["Li", "3f", 0.2325, 0, 0], ["Pr", "3g", 0.5831, 0, 0.5], ["Ge", "1b", 0, 0, 0.5], ["Ge", "2c", "1/3", "2/3", 0]], "relaxed_in": "r²SCAN", "starting_structure": "a calculated one from the Materials Project"}, "ground_state": {"method": "r²SCAN", "program": "our DFT code", "energy_above_hull_meV_per_atom": 0, "magnetic_order_without_4f_moments": "none"}, "notes_on_the_results": {"notes": ["The remaining notes are on the crystal's structure and ground state.", "The ground state's bands, in r²SCAN, touch or overlap only slightly, and that functional can close a real gap."]}, "run_times": {"this_property": ["Our DFT code, r²SCAN single point with Bader charges (9 atoms, 539 k-points): 23 s on 4 vCPUs (AMD EPYC)."]}}